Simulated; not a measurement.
{"step": "RhCl(CO)2* → Rh(CO)2* + Cl*", "covered_by": "NH*, 4 in the cell, or 4.0 a nm²", "face": "Rh(111)", "about": "Part of a network of reactions for the thermal atomic layer deposition of Rh on itself. The slab was cut from the crystal at rev-vdW-DF2's lattice (a = 3.811 Å), and is 6.6 Å thick, with its lowest 50% of atoms held. In rev-vdW-DF2's tests of this slab with Cl, CO and an adatom, a finer k-mesh than the energies' moved an energy of adsorption by up to 0.01 eV (0.6%), a wider cell (where the site was the same) by 0.04 eV (2.1%), and more held layers by 0.06 eV (3.0%), where the percentages are of those energies' mean size. The clean slab has no moment in rev-vdW-DF2, but r²SCAN+rVV10 has a magnetic state that is 3 meV an atom lower, which isn't used.", "method": "Plane-wave PAW DFT in our DFT code. rev-vdW-DF2 made the structures and vibrations, from starts that learned potentials proposed, and r²SCAN+rVV10, optB88-vdW and RPBE are single points on those structures. optB88-vdW is close kin to rev-vdW-DF2, so their agreement shows little. RPBE has no dispersion, so it binds large fragments too weakly, to the slab and to each other. A star marks what is adsorbed. Energies are electronic, with no zero-point energy unless they say so. PET-MAD ran with D3 dispersion. The slab is Rh64, with its lowest 32 atoms held, in a cell of 1.01 nm² by 25 Å, with a dipole correction. Its k-mesh is 2×2 shifted for structures and 3×3 shifted for energies, which are extrapolated from a Gaussian smearing of 0.2 eV. Each energy had a search for lower electronic states. rev-vdW-DF2's also tested for a magnet, and the other methods have spin only where it found one. In a bond or a structure the slab's atoms are marked (s) and the layer's (l), and z is from the slab's highest atom under the layer alone. Atoms count as bonded within 1.22 times the sum of their covalent radii plus 0.1 Å, and hollows of different stacking aren't told apart. Wavenumbers are with the slab held still, so by the reduced mass the stretch of a bond to one of its atoms is too low, by up to about half where that atom is much the lighter. The layer is held still too, so the stretch of a heavy atom's bond to one of its light atoms can be several times too low. The layer's copies are spectators, and whatever the equation names is added to them. Every structure has that same count, which stay whole on the slab but are arranged anew, and its energy is taken against the layer alone, as its own search arranged it, which needn't be the lowest way. What is added can squeeze the spectators into the rest of a small cell, which can cost more than on a wide face at this coverage. Only a metal atom that is added, bare or in a complex, may bond to spectators, and not if one of its ligands is their like. Any other bond to one counts as another species, and so as another step. Whether such a layer would form, or last at a process's temperature, isn't tested here. Each reactant and product is at its lowest found, in a cell of its own with the whole layer. But RhCl(CO)2* was sought by landing the free molecule, so a lower form may lie behind a barrier. A path may pass through such a form, and the values still count from the given one.", "the_layer_alone_in_rev-vdW-DF2": {"copies_by_their_bonds": {"N to 3 Rh": 4}}, "search": "The learned potential PET-MAD began 18 scans and 40 guesses with the bonds half made, tried tops in 64 further arrangements of the spectators, and refined the lowest. DFT tried 3 of its lowest paths, and a lower one may exist. Moves between sites, of the spectators too, are taken to be faster than the step.", "known_errors": ["Against 15 barriers of small molecules on Ru, Rh, Ir and NiAl, derived from measurements (three are those of functionals that match molecular beams, one of them RPBE), the mean absolute error was 0.41 eV (46% of the mean size) in rev-vdW-DF2, 0.50 (55%) in r²SCAN+rVV10, 0.35 (39%) in optB88-vdW and 0.16 (18%) in RPBE. On average rev-vdW-DF2 put the 7 from the gas 0.56 eV (77%) too low, the 5 splittings on the surface 0.29 eV (31%) too low and the 3 recombinations 0.28 eV (22%) too high. In rev-vdW-DF2, 29 differences between them of over 0.2 eV (0.87 on average) were 58% off, and 86% had the right sign. So rev-vdW-DF2 missed our pass mark (0.2 eV and 25%, with differences under 50% off and 85% right in sign). RPBE met it. Trends between faces are barely tested. No measured case had a halogen, a precursor or a large ligand, or was on Mo or a silicide.", "In all 26 whole reactions that were checked against tabulated enthalpies (of metal halides, carbonyls and RuO₄), all four methods put the way from the gaseous precursor to the film too far uphill, by a mean 1.6 to 1.9 eV a molecule (47% to 57% of the mean size). Their spread doesn't show this error, and how it's shared among the steps is unknown.", "That check is of clean faces. Among spectators only two values were checked, water's binding among O on Ru and CO's barrier to burning among O on Rh (with 0.44 of a layer, against the measured 0.5), and the mean absolute error was 0.18 eV (20% of the mean size) in rev-vdW-DF2, 0.33 (37%) in r²SCAN+rVV10, 0.18 (21%) in optB88-vdW and 0.27 (30%) in RPBE. These are too few for a pass.", "A lower arrangement may exist. A fragment that is no step's reactant has seldom had such a start.", "Of 161 random states and tops on covered faces, a search twice as long from another seed found one lower by over 0.1 eV for 29 (18%), by 1.12 eV at most, and only a higher one for 25. It found one for 1 of the 2 that had none.", "In 14 random cases with no spin in the narrower cells, VASP's r²SCAN+rVV10 gave the saddles' heights over their two ends within 0.008 eV of this program's on average (1.0% of their mean size), and 0.04 eV at worst."], "outcome": "The top is a saddle that was converged on DFT's forces, with a negative curvature along its mode. DFT relaxations from its two sides gave the structures before and after it. Those could stop at 0.05 eV/Å, so either may be a shelf and no true minimum.", "top_above_the_reactants_eV": {"covered": {"rev-vdW-DF2": 0.57, "r²SCAN+rVV10": 0.63, "optB88-vdW": 0.53, "RPBE": 0.41, "range": "0.22 eV, 41% of their mean size (0.10 eV without RPBE)"}, "clean": {"rev-vdW-DF2": 0.23, "r²SCAN+rVV10": 0.25, "optB88-vdW": 0.24, "RPBE": 0.19}}, "top_above_the_free_molecule_eV": {"covered": {"rev-vdW-DF2": -2.88, "r²SCAN+rVV10": -3.32, "optB88-vdW": -2.91, "RPBE": -1.3, "range": "2.02 eV, 78% of their mean size (0.44 eV without RPBE)", "signs": "agree"}, "clean": {"rev-vdW-DF2": -3.34, "r²SCAN+rVV10": -3.88, "optB88-vdW": -3.3, "RPBE": -1.73}}, "rise_of_the_top_from_the_clean_face_eV": {"rev-vdW-DF2": 0.47, "r²SCAN+rVV10": 0.56, "optB88-vdW": 0.39, "RPBE": 0.43, "range": "0.17 eV, 37% of their mean size (0.17 eV without RPBE)", "signs": "agree"}, "entrance": "PET-MAD pressed the molecule through the layer onto the slab and lifted it off in several ways, and DFT relaxed only the highest point of the lowest one or two, with the height of its centre held and springs that keep its bonds from stretching far, which can raise it. A point whose layer then moved by over 0.8 Å is passed over, so the easiest way in may be lower. It lay 3.4 Å from the slab, and at -0.46 eV against the free molecule in rev-vdW-DF2. So no clear barrier over the gas was seen, but the potential may hide one further in.", "rates": {"about": "By transition-state theory, at kT/h over the highest in free energy of the top and the two sides, with no tunnelling, diffusion or count of equivalent paths. Where two fragments meet, a constant is per site, and is to be multiplied by both coverages. The adsorbate's atoms vibrate harmonically on a rigid slab, with imaginary modes and those under 50 cm⁻¹ raised to that, which understates the entropy of what is loosely bound. They leave out the layer's own vibrations and the entropy of its arrangements. The products apart have no energy here, so no rise to them is counted.", "°C": [200, 300, 400], "forward": {"rev-vdW-DF2_zero_point_change_to_the_top_eV": -0.01, "rev-vdW-DF2_prefactor_over_the_top_at_300_°C_per_s": "1.8e+13", "log10_rate_constant_per_s": {"rev-vdW-DF2": [7.2, 8.3, 9.1], "r²SCAN+rVV10": [6.6, 7.8, 8.6], "optB88-vdW": [7.7, 8.7, 9.4], "RPBE": [8.9, 9.7, 10.2], "range": [2.3, 1.9, 1.6], "range_without_RPBE": [1.1, 0.9, 0.8]}}, "from_the_gas": {"about": "Of an ideal gas that is trapped at every collision, and then either leaves or takes this step, on 15 sites a nm². It assumes a free way to where the path begins, which may be a ready hole in the layer, so the real chance may be orders of magnitude lower.", "collisions_per_site_and_s_at_10_Pa": [5800.0, 5300.0, 4900.0], "log10_chance_per_collision_if_the_way_in_is_free": {"rev-vdW-DF2": [0.0, 0.0, 0.0], "r²SCAN+rVV10": [0.0, 0.0, 0.0], "optB88-vdW": [0.0, 0.0, 0.0], "RPBE": [0.0, 0.0, 0.0], "range": [0.0, 0.0, 0.0], "range_without_RPBE": [0.0, 0.0, 0.0]}}}, "in_rev-vdW-DF2": {"apart": {"RhCl(CO)2*": "Rh to 3 Rh; C to 1 Rh (×2); Cl to 1 Rh"}, "along_the_path": {"before": {"eV_against_the_top_on_the_structures_mesh": -0.35, "parting_Rh1–Cl6_Å": 2.44, "bonded": "Rh to 3 Rh; C to 1 Rh; Cl to 1 Rh"}, "top": {"eV_against_the_top_on_the_structures_mesh": 0.0, "parting_Rh1–Cl6_Å": 3.31, "bonded": "Rh to 3 Rh; C to 1 Rh; Cl to 1 Rh"}, "after": {"eV_against_the_top_on_the_structures_mesh": -0.12, "parting_Rh1–Cl6_Å": 4.16, "bonded": "Rh to 3 Rh; C to 1 Rh; Cl to 3 Rh"}}, "at_the_top": {"bonds_to_the_slab_Å": {"Rh1–Rh(s)": [2.54, 2.66, 2.88], "C4–Rh(s)": [1.99], "Cl6–Rh(s)": [2.35]}, "own_bonds_Å": {"Rh1–C2": 1.86, "C2–O3": 1.16, "Rh1–C4": 1.98, "C4–O5": 1.19}, "bader_charge_e": -0.6, "bader_charges_e": {"Rh1": 0.32, "C2": 0.95, "O3": -1.12, "C4": 0.82, "O5": -1.11, "Cl6": -0.46}, "work_function_eV": {"the_layer_alone": 4.18, "with_it": 5.0}, "wavenumbers_cm-1": "93i 42 53 55 70 74 95 160 241 244 375 390 400 448 487 521 1746 1960", "to_the_nearest_spectators_Å": ["O5–H(l) 2.55", "O3–H(l) 2.62", "Rh1–N(l) 3.25"], "structure_Å": "Rh1 0.00 0.00 2.12; C2 0.80 1.19 3.30; O3 1.27 2.05 3.91; C4 -1.78 0.86 2.09; O5 -2.49 1.17 2.99; Cl6 2.51 -2.15 2.16; Rh(s) -0.60 -1.47 -0.01; Rh(s) -1.87 0.87 0.11; Rh(s) 0.79 0.86 -0.13; Rh(s) 2.15 -1.45 -0.05; H(l) -4.54 2.49 2.26; H(l) 0.77 3.95 2.18; N(l) -0.59 -3.05 1.17"}}, "run_times": ["a search for a fragment's layers with the learned potential PET-MAD (104 atoms): 1,187 s on 16 vCPUs (AMD EPYC).", "anneals by molecular dynamics, and relaxations with a learned potential, and not DFT (72 atoms): 93 s on one shared H100.", "relaxations with a learned potential, and not DFT (72 atoms): 1 s on one shared H100.", "rev-vdW-DF2 relaxation of a slab in our DFT code, 5 runs (72 atoms): 35 to 142 s each on 16 vCPUs (AMD EPYC, Intel Xeon).", "rev-vdW-DF2 single point on a slab in our DFT code, with a search for lower electronic states, 4 runs (72 to 78 atoms): 44 to 368 s each on 16 vCPUs (AMD EPYC, Intel Xeon).", "a search for a fragment's poses with the learned potential PET-MAD (70 atoms): 605 s on 16 vCPUs (AMD EPYC).", "a search for a step's saddles with the learned potential PET-MAD, 2 runs (70 to 78 atoms): 454 to 1,908 s each on 16 vCPUs (AMD EPYC, Intel Xeon).", "a search for a fragment's poses among spectators with the learned potential PET-MAD (78 atoms): 677 s on 16 vCPUs (Intel Xeon).", "rev-vdW-DF2 search for a saddle and its ends in our DFT code, with the learned potential PET-MAD choosing the steps (78 atoms): 1,462 s on 16 vCPUs (Intel Xeon).", "r²SCAN+rVV10 single point on a slab in our DFT code, with a search for lower electronic states, 2 runs (72 to 78 atoms): 132 to 300 s each on 16 vCPUs (AMD EPYC).", "optB88-vdW single point on a slab in our DFT code, with a search for lower electronic states, 2 runs (72 to 78 atoms): 132 to 168 s each on 16 vCPUs (Intel Xeon).", "RPBE single point on a slab in our DFT code, with a search for lower electronic states, 2 runs (72 to 78 atoms): 39 to 46 s each on 16 vCPUs (AMD EPYC).", "rev-vdW-DF2 force constants of an adsorbate by finite differences in our DFT code (78 atoms): 487 s on 16 vCPUs (AMD EPYC)."]}